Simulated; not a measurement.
{"formula": "Nd3NiAlS7", "space_group": "P6_3", "property": "electronic permittivity and Born charges", "method": {"name": "HSE06 perturbation theory, with the ions held, on the structure from r²SCAN, in its magnetic order", "program": "our DFT code", "known_error": "In our tests of HSE06 on 15 magnetic insulators, beside four in which it gave no value or didn't finish, the electronic permittivity was typically 6% from the measured one, and no crystal's mean error was much over 10%, except in two compounds of Eu, whose values were 20 and 51% too high, but no tested crystal had 4f in the core."}, "notes": ["The indices and the reflectance, at normal incidence, hold well below the gap and above the vibrations, and the polarisability is by Clausius and Mossotti's relation. A single permittivity is a mean over directions, and the single index and the reflectance follow from the mean electronic permittivity. The principal indices are listed lowest first, and the birefringence is their spread.", "Tensors have x along a and y in the plane of a and b, and a Born tensor is that of the atom at its site's listed position, with a row for each direction of the field. An element's sites are numbered in the structure's order.", "The structure's stability wasn't tested in HSE06.", "The remaining notes are on the crystal's structure and ground state.", "Nd is calculated as trivalent, with its 4f electrons held in the core, so their moment and levels are left out. Its PAW file is pslibrary's, regenerated with an added f projector that was set by agreement with VASP.", "r²SCAN can choose the wrong magnetic order, or give one to a crystal that really has none."], "caution": "Some of these results are doubtful; see the notes after them.", "values": {"electronic_permittivity": 6.34, "refractive_index": 2.52, "principal_refractive_indices": [2.51, 2.51, 2.531], "birefringence": 0.021, "reflectance_below_the_gap": 0.186, "electronic_polarisability_Å3_per_formula_unit": 40.0, "electronic_permittivity_tensor": [[6.3, 0, 0], [0, 6.3, 0], [0, 0, 6.41]], "born_charges_e": [{"site": "Nd", "mean": 4.12, "tensor": [[3.52, -0.17, 0.18], [-0.09, 5.11, 0.52], [0.21, 0.03, 3.72]]}, {"site": "Ni", "mean": 1.64, "tensor": [[1.24, -0.01, 0], [0.01, 1.24, 0], [0, 0, 2.44]]}, {"site": "Al", "mean": 2.57, "tensor": [[2.35, 0.05, 0], [-0.05, 2.35, 0], [0, 0, 3.0]]}, {"site": "S1", "mean": -2.38, "tensor": [[-2.22, 0, 0], [0, -2.22, 0], [0, 0, -2.69]]}, {"site": "S2", "mean": -2.4, "tensor": [[-2.52, -0.04, 0.1], [-0.13, -2.04, -0.47], [0.03, -0.27, -2.63]]}, {"site": "S3", "mean": -2.33, "tensor": [[-2.55, 0.24, 0.21], [0.28, -2.43, -0.13], [0.33, -0.1, -2.0]]}]}, "structure": {"cell": {"a": 9.877, "c": 6.203}, "sites": [["Nd", "6c", 0.1538, 0.3759, 0], ["Ni", "2a", 0, 0, 0.3219], ["Al", "2b", "1/3", "2/3", 0.4237], ["S", "2b", "1/3", "2/3", 0.7821], ["S", "6c", 0.0952, 0.2264, 0.5834], ["S", "6c", 0.0943, 0.5709, 0.2787]], "relaxed_in": "r²SCAN", "starting_structure": "a calculated one from the Materials Project"}, "ground_state": {"method": "r²SCAN", "program": "our DFT code", "energy_above_hull_meV_per_atom": 0, "magnetic_order_without_4f_moments": "antiferromagnetic"}, "notes_on_the_results": {"notes": ["The field's k-mesh was a little too coarse. So HSE06's response is corrected by half of the change that PBEsol+U shows from that mesh to a converged one, since HSE06's electronic permittivity changed by about that share in our tests. Uncorrected, the mean electronic permittivity is 6.24.", "The remaining notes are on the crystal's structure and ground state.", "Without a U, the gap in r²SCAN of a compound with moments on an open d shell can be several times too narrow."]}, "run_times": {"this_property": ["Our DFT code, HSE06 single point (24 atoms, 12 k-points, spin-polarised): 4.0 min on 16 vCPUs (AMD EPYC).", "Our DFT code, HSE06 DFPT permittivity and Born charges with their ground state (24 atoms, 12 k-points, spin-polarised): 21 min on 32 vCPUs (AMD EPYC).", "Our DFT code, PBEsol+U single point (24 atoms, 36 k-points, spin-polarised): 98 s on 4 vCPUs (AMD EPYC).", "Our DFT code, PBEsol+U single point (24 atoms, 96 k-points, spin-polarised): 43 s on 16 vCPUs (AMD EPYC).", "Our DFT code, PBEsol+U single point with band energies, 2 runs (24 atoms, 96 k-points, spin-polarised): 70 s (bands at 41 k-points) and 73 s (bands at 60 k-points) on 16 vCPUs (AMD EPYC).", "Our DFT code, PBEsol+U DFPT permittivity and Born charges with their ground state, 2 runs (24 atoms, spin-polarised): 1.7 min (12 k-points) and 18 min (45 k-points, 96-point k-mesh for the field's response in a reduced basis) on 16 vCPUs.", "Together these used 18 vCPU-hours."]}}